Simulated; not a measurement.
{"formula": "Y2CuAuSn2", "space_group": "Pm", "property": "Mössbauer parameters", "of": {"nucleus": "197Au"}, "method": {"name": "r²SCAN", "program": "dft", "known_error": "Those of linear gold(I) were 11 to 38% too small, and those of square-planar gold(III) up to 1.9 mm/s off, most of all where the measured one is near zero."}, "notes": ["Spin–orbit coupling is left out, which can move the gradients at and beside Au and Sn. In our tests it moved some heavy elements' by next to nothing, and Bi's in Bi₂Se₃ by over half.", "Where the asymmetry is near 1, the signs and Vzz's axis say little.", "The line was fitted to shifts from −1.47 to +2.45 mm/s, so one outside that range may be further off."], "caution": "Some of these results are doubtful; see the notes after them.", "values": {"sites": {"Au1": {"isomer_shift_mm_per_s": null, "quadrupole_splitting_mm_per_s": 0.54, "Vzz_1e21_V_per_m2": 4.9, "asymmetry": 0.43, "Vzz_axis": "along its bonds to Sn and Y"}, "Au2": {"isomer_shift_mm_per_s": null, "quadrupole_splitting_mm_per_s": 0.18, "Vzz_1e21_V_per_m2": 1.45, "asymmetry": 0.97}, "Au3": {"isomer_shift_mm_per_s": null, "quadrupole_splitting_mm_per_s": -0.11, "Vzz_1e21_V_per_m2": -1.04, "asymmetry": 0.47, "Vzz_axis": "at 62° to its shortest bond (to Y)"}, "Au4": {"isomer_shift_mm_per_s": null, "quadrupole_splitting_mm_per_s": 0.46, "Vzz_1e21_V_per_m2": 4.19, "asymmetry": 0.44, "Vzz_axis": "along its bonds to Sn and Y"}}}, "structure": {"cell": {"a": 8.069, "b": 4.651, "c": 15.425, "beta": 99.89}, "sites": [["Y", "1a", 0, 0, 0], ["Y", "1a", 0.2437, 0, 0.7508], ["Y", "1a", 0.4926, 0, 0.5022], ["Y", "1a", 0.7469, 0, 0.2444], ["Y", "1b", 0.0038, 0.5, 0.5031], ["Y", "1b", 0.2458, 0.5, 0.2445], ["Y", "1b", 0.5001, 0.5, 0.0029], ["Y", "1b", 0.7564, 0.5, 0.7543], ["Cu", "1a", 0.1847, 0, 0.5647], ["Cu", "1a", 0.687, 0, 0.0598], ["Cu", "1a", 0.9375, 0, 0.8147], ["Cu", "1b", 0.185, 0.5, 0.0598], ["Au", "1a", 0.4351, 0, 0.3119], ["Au", "1b", 0.4374, 0.5, 0.814], ["Au", "1b", 0.6865, 0.5, 0.5647], ["Au", "1b", 0.9357, 0.5, 0.3123], ["Sn", "1a", 0.1237, 0, 0.3792], ["Sn", "1a", 0.3714, 0, 0.1193], ["Sn", "1a", 0.6329, 0, 0.8787], ["Sn", "1a", 0.8815, 0, 0.6298], ["Sn", "1b", 0.1191, 0.5, 0.8779], ["Sn", "1b", 0.3661, 0.5, 0.625], ["Sn", "1b", 0.6233, 0.5, 0.3751], ["Sn", "1b", 0.8727, 0.5, 0.1193]], "relaxed_in": "r²SCAN", "starting_structure": "a calculated one from the Open Quantum Materials Database"}, "ground_state": {"method": "r²SCAN", "program": "dft", "energy_above_hull_meV_per_atom": 9, "magnetic_order": "none"}, "notes_on_the_results": {"notes": ["The parameters are for atoms at rest. Velocities are for the γ ray of 77.3 keV. The splitting has the sign of eQVzz, for the ground level's tabulated quadrupole moment Q of +547 mb (Stone, IAEA, INDC(NDS)-0833, 2021). A site's number counts its element's sites in the structure's order.", "At Au1 the isomer shift comes out as +4.77 mm/s.", "At Au2 the isomer shift comes out as +4.77 mm/s.", "At Au2, a coarser mesh of k-points changes the quadrupole splitting by 0.01 mm/s.", "At Au2 the asymmetry is so near 1 that the quadrupole splitting and Vzz have no sign.", "At Au3 the isomer shift comes out as +4.73 mm/s.", "At Au3, a coarser mesh of k-points changes the quadrupole splitting by 0.01 mm/s.", "At Au4 the isomer shift comes out as +4.76 mm/s.", "By Löwdin's projections in the DFT code, Au1's d orbitals hold 9.53 electrons, and dxy + dx²−y² − (dxz + dyz)/2 − dz² is 0.00, with z along the axis of Vzz; Au2's d orbitals hold 9.54 electrons, and dxy + dx²−y² − (dxz + dyz)/2 − dz² is 0.00, with z along the axis of Vzz; Au4's d orbitals hold 9.53 electrons, and dxy + dx²−y² − (dxz + dyz)/2 − dz² is 0.00, with z along the axis of Vzz. These counts move charge from anions to cations, so they compare only between sites with like neighbours, and to about 0.03 electron. A positive imbalance makes Vzz more positive, but uneven p orbitals, which aren't counted, often outweigh it.", "The isomer shift is against a source in Pt, from the density at the nucleus by a straight line that is fitted to the measured shifts of 12 sites. It misses those by nearly a fifth of their range, so the shift isn't given as a value."]}, "run_times": {"this_property": ["r²SCAN single point with electric field gradients (24 atoms, 336 k-points): 3.1 min on 16 vCPUs (Intel Xeon).", "r²SCAN single point with electric field gradients on a coarser k-mesh as a check (24 atoms, 162 k-points): 2.0 min on 16 vCPUs (Intel Xeon).", "r²SCAN single point (24 atoms, 162 k-points): 2.4 min on 16 vCPUs (Intel Xeon).", "Together these used 2.0 vCPU-hours."]}}